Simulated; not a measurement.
{"formula": "Na6MnSe4", "space_group": "P6_3mc", "property": "effective masses", "method": {"name": "r²SCAN+rVV10 without spin–orbit coupling or phonons, as the bare bands' conductivity masses, averaged over each edge's carriers at 300 K", "program": "The DFT code and BoltzTraP2 26.3.1"}, "notes": ["A carrier's mass is the harmonic mean over directions.", "The distance to the next band is the least at one k-point, among the states within 0.1 eV of the edge.", "The masses are averaged over magnetic domains.", "The moments are held in their order, which a real crystal may have lost at 300 K. Another order, even of nearly the same energy, can halve or double a heavy mass.", "The remaining notes are on the crystal's structure and ground state.", "Without a U, the gap in r²SCAN+rVV10 of a compound with moments on an open d shell can be several times too narrow.", "r²SCAN+rVV10 can choose the wrong magnetic order, or give one to a crystal that really has none."], "caution": "Some of these results are doubtful; see the notes after them.", "values": {"electron_mass_mₑ": 0.29, "electron_masses_by_direction_mₑ": {"in the ab plane": 0.29, "along c": 0.29}, "electron_density_of_states_mass_mₑ": 0.28, "effective_density_of_conduction_states_at_300_K_per_cm3": 3.7e+18, "distance_to_the_next_conduction_band_of_its_spin_eV": 0.87, "hole_mass_mₑ": 4.4, "hole_masses_by_direction_mₑ": {"in the ab plane": 5.3, "along c": 3.3}, "hole_density_of_states_mass_mₑ": 4.0, "effective_density_of_valence_states_at_300_K_per_cm3": 2e+20, "distance_to_the_next_valence_band_of_its_spin_eV": 0.0}, "structure": {"cell": {"a": 9.307, "c": 7.145}, "sites": [["Na", "6c", 0.1475, 0.8525, 0], ["Na", "6c", 0.4701, 0.5299, 0.33], ["Mn", "2b", "1/3", "2/3", 0.7102], ["Se", "2b", "1/3", "2/3", 0.0637], ["Se", "6c", 0.1849, 0.8151, 0.6014]], "relaxed_in": "r²SCAN+rVV10", "starting_structure": "a measured one from the Crystallography Open Database"}, "ground_state": {"method": "r²SCAN+rVV10", "program": "dft", "energy_above_hull_meV_per_atom": 0, "magnetic_order": "antiferromagnetic"}, "notes_on_the_results": {"notes": ["The magnetic cell is twice as large as the crystal's primitive cell. That folds the bands, so the next band can be the same one, brought from another wavevector."], "on_the_method": {"known_error": "We have no test on magnets or on bands as narrow as its holes', whose masses depend strongly on the functional, and whose real carriers often hop as small polarons."}}, "run_times": {"this_property": ["r²SCAN+rVV10 single point with band energies, 6 runs (44 atoms, 48 k-points, spin-polarised): from 6.3 min (bands at 35 k-points) to 46 min (bands at 320 k-points) on 16 vCPUs, summing to 1.9 h.", "BoltzTraP2, band interpolation and Boltzmann transport (44 atoms, 14 bands, 290 irreducible k-points): 11 s on 4 vCPUs (Intel Xeon).", "Together these used 30 vCPU-hours."]}}